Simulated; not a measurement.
{"formula": "Ge2Se3", "space_group": "R-3m", "property": "phonon spectrum", "method": {"name": "harmonic phonons by finite displacements in r²SCAN+rVV10", "program": "The DFT code for the forces and phonopy 4.13 for the interpolation, with our own scripts for the force constants and sums", "known_error": "In our tests on crystals that r²SCAN makes metals without moments, the entropy at 298 K was typically 2% from the measured one and at worst 13% too low (13 crystals), the highest optical frequency at Γ, without any longitudinal shift, typically 4% and at worst 14% (14), and the zone's boundary wasn't tested."}, "notes": ["The force constants are from frozen waves at 4 distinct wavevectors, on a superlattice that is at least 7 Å across. The softest waves were calculated again with more k-points.", "The electrons are smeared by 0.15 eV, which weakens any anomaly that comes from the Fermi surface.", "The sums over the modes are given whether or not the crystal survives to each temperature, and leave out anharmonicity, thermal expansion and the electrons' part.", "The k-points can move a metal's low modes far: in our tests a denser mesh raised one by half in one metal, and made a large imaginary one real in another.", "An instability that the Fermi surface causes between the calculated wavevectors could be missed, as could a weak one to a uniform strain.", "The Debye temperature is that of a Debye spectrum with the same mean frequency, and can lie far from the usual one, which rests on the sound waves.", "The dispersion's lines are in the reciprocal axes of the conventional cell, and run from Γ up to the wave that doubles the primitive cell. A point with * is interpolated, which is least sure for the lowest branches, and can make a real mode imaginary. On a superlattice under 10 Å across, a low mode with * can be off by half or more, as one was in our test of HfVGe.", "Wavevectors q are in the reciprocal axes of the conventional cell."], "caution": "Some of these results are doubtful; see the notes after them.", "structure": {"cell": {"a": 3.715, "c": 27.766}, "sites": [["Ge", "6c", 0, 0, 0.3951], ["Se", "3a", 0, 0, 0], ["Se", "6c", 0, 0, 0.2208]], "relaxed_in": "r²SCAN+rVV10", "starting_structure": "a calculated one from the Alexandria database"}, "values": {"has_imaginary_modes": false, "highest_frequency_cm-1": 263, "optical_frequencies_at_gamma_cm-1": [44, 44, 57, 94, 130, 130, 154, 154, 169, 169, 235, 263], "frequencies_at_zone_boundary_cm-1": {"q = (0, 0, 3/2)": [18, 18, 23, 35, 35, 39, 86, 131, 131, 157, 157, 167, 167, 239, 258], "q = (1/2, 0, 1/2)": [63, 76, 91, 92, 112, 126, 135, 143, 148, 150, 153, 155, 161, 204, 237], "q = (0, 1/2, 1)": [67, 78, 89, 90, 113, 127, 136, 146, 150, 152, 153, 157, 158, 208, 235]}, "dispersion_cm-1": {"(ζ, 0, 0)": {"ζ = 0": [0, 0, 0, 44, 44, 57, 94, 130, 130, 154, 154, 169, 169, 235, 263], "ζ = 3/8*": [61, 74, 77, 85, 109, 124, 130, 145, 147, 149, 159, 162, 165, 207, 229], "ζ = 3/4*": [47, 60, 66, 71, 93, 102, 104, 140, 141, 156, 158, 172, 178, 221, 223], "ζ = 9/8*": [36, 37, 48, 48, 59, 64, 88, 134, 138, 155, 161, 165, 171, 231, 249], "ζ = 3/2": [67, 78, 89, 90, 113, 127, 136, 146, 150, 152, 153, 157, 158, 208, 235]}, "(ζ, ζ, 0)": {"ζ = 0": [0, 0, 0, 44, 44, 57, 94, 130, 130, 154, 154, 169, 169, 235, 263], "ζ = 1/6*": [51, 71, 76, 77, 99, 107, 117, 141, 141, 155, 156, 171, 186, 213, 216], "ζ = 1/4*": [71, 73, 98, 98, 112, 122, 138, 143, 148, 153, 155, 167, 176, 206, 208], "ζ = 1/3*": [76, 78, 98, 98, 124, 127, 144, 145, 150, 154, 155, 167, 179, 201, 201], "ζ = 1/2": [67, 78, 89, 90, 113, 127, 136, 146, 150, 152, 153, 157, 158, 208, 235]}, "(0, 0, ζ)": {"ζ = 0": [0, 0, 0, 44, 44, 57, 94, 130, 130, 154, 154, 169, 169, 235, 263], "ζ = 3/8*": [6, 6, 11, 43, 43, 54, 93, 130, 130, 154, 154, 169, 169, 235, 263], "ζ = 3/4*": [11, 11, 21, 40, 40, 46, 91, 130, 130, 155, 155, 168, 168, 237, 261], "ζ = 9/8*": [16, 16, 25, 37, 37, 39, 88, 131, 131, 156, 156, 167, 167, 238, 259], "ζ = 3/2": [18, 18, 23, 35, 35, 39, 86, 131, 131, 157, 157, 167, 167, 239, 258]}}, "density_of_states": {"bin_width_cm-1": 20, "percent_of_modes": [0, 2, 5, 12, 12, 8, 10, 26, 12, 1, 8, 5, 1, 0]}, "mean_frequency_cm-1": 133, "mean_frequency_by_element_cm-1": {"Ge": 135, "Se": 131}, "debye_temperature_of_the_mean_frequency_K": 255, "widest_gap_cm-1": 11, "branch_groups": [{"branches": 13, "range_cm-1": [0, 188], "kinetic_energy_percent": {"Se": 63, "Ge": 37}}, {"branches": 2, "range_cm-1": [199, 263], "kinetic_energy_percent": {"Ge": 60, "Se": 40}}], "zero_point_energy_meV_per_atom": 24.7, "vibrational_free_energy_meV_per_atom": {"50 K": 24, "100 K": 19, "200 K": -5, "298 K": -39, "600 K": -190, "1000 K": -450}, "vibrational_entropy_J_per_K_mol_atoms": {"50 K": 4.9, "100 K": 14.7, "200 K": 29.3, "298 K": 38.7, "600 K": 55.8, "1000 K": 68.4}, "isochoric_heat_capacity_J_per_K_mol_atoms": {"50 K": 9.6, "100 K": 18.3, "200 K": 22.9, "298 K": 24.0, "600 K": 24.7, "1000 K": 24.9}, "isochoric_specific_heat_at_298_K_J_per_g_K": 0.314, "mean_on_site_force_constant_N_per_m": {"Ge": 93, "Se": 89}, "rms_displacement_along_one_axis_at_298_K_Å": {"Ge": 0.112, "Se": 0.1}, "rms_displacement_along_one_axis_at_0_K_Å": {"Ge": 0.047, "Se": 0.044}, "rms_displacement_by_axis_at_298_K_Å": {"Ge": {"c": 0.13, "perpendicular to c": 0.101}, "Se": {"c": 0.106, "perpendicular to c": 0.096}}}, "ground_state": {"method": "r²SCAN+rVV10", "program": "dft", "energy_above_hull_meV_per_atom": 75, "magnetic_order": "none"}, "notes_on_the_results": {"notes": ["The zone's boundary is listed only where a wave doubles the cell. The softest mode there has 60% of its kinetic energy on Se and 40% on Ge, and moves the atoms mostly perpendicular to c.", "The displacements are rough, since they rest on long waves that slide layers, chains or molecules past one another."]}, "run_times": {"this_property": ["r²SCAN+rVV10 single point (5 atoms, 968 k-points): 12 s on 4 vCPUs (AMD EPYC).", "r²SCAN+rVV10 single point, 25 runs: from 21 s (5 atoms, 968 k-points) to 70 s (10 atoms, 972 k-points) on 16 vCPUs, summing to 18 min.", "phonopy, phonon spectrum and thermal properties from given force constants (5 atoms): 2 s on 4 vCPUs (AMD EPYC).", "phonopy, phonon density of states from given force constants (5 atoms): 1 s on 4 vCPUs (AMD EPYC).", "phonopy, phonon dispersion from given force constants (5 atoms): 2 s on 4 vCPUs (AMD EPYC).", "Together these used 4.8 vCPU-hours."]}}